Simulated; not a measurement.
{"formula": "Al2O3", "space_group": "R-3c", "property": "a dopant's or impurity's charge states, levels and formation energy", "of": {"defect": "B on Al's site"}, "series": ["Guests on Al's site in Al2O3 (R-3c)", "B on Al's site in different crystals"], "results": {"r²SCAN": {"method": {"name": "r²SCAN supercell at one k-point, searched from several starting structures in PBEsol, corrected for its size, and set against HSE06's band edges, with the energies of the states that are stable or nearly so from a larger supercell of 190 atoms", "program": "VASP 6.6.1 for the supercells and the alignment of the band edges, and our DFT code for the host's permittivities, gap in HSE06 and competing phases, with our own scripts for the search, the relaxations and the size correction", "known_error": "As it's run here, against 16 measured levels of s and p elements on a site (12 in Si or Ge), this method was 0.09 eV off on average, or 7% of the gap (34% at worst), where guessing mid-gap is 31% off. That passed our mark. It gave no value for 2 more. The tests of the method as it's run here weren't blind: the calculation, and our rules for which values count, were refined after results on those cases had been seen, though nothing was fitted to them. Localised holes have come out as much as 0.8 eV too deep, which for Zn in Ga₂O₃ was 108% of the measured depth. Formation energies were checked only for 8 interstitial 3d metals in Si, and were 0.43 eV (16%) from measured ones on average, and mostly too low.", "formation_energies": "They are VASP's, all lowered by 0.12 eV, which is our DFT code's difference from it on single points at a charge of 0, each with its own elements. That is because VASP's PAW files here are lighter."}, "values": {"host_band_gap_in_HSE06_eV": 8.11, "stable_charges": [1, 0, -1, -2], "transition_levels": [{"charges": "+1/0", "rests_on": "the carrier's orbital in the distorted cell without it, which avoids self-interaction", "above_valence_band_eV": 1.87, "below_conduction_band_eV": 6.24, "kind": "hole localised at the defect"}, {"charges": "0/-1", "above_valence_band_eV": 7.03, "below_conduction_band_eV": 1.08}, {"charges": "-1/-2", "above_valence_band_eV": 7.16, "below_conduction_band_eV": 0.95}], "formation_energy_with_fermi_level_at_valence_band_top_eV": {"+1": 0.18, "0": 2.04, "-1": 9.07, "-2": 16.23}, "formation_energy_with_fermi_level_in_mid_gap_eV": 2.04, "growth_for_these_energies": {"favours_the_defect": "most", "chemical_potentials_from_elements_at_0_K_eV": {"B": -0.16, "Al": -1.77}, "in_equilibrium_with": ["solid Al₅O₆(BO₃) from the Materials Project"]}, "unpaired_electrons": {"+1": 1, "0": 0, "-1": 1, "-2": 0}, "capture_of_a_carrier": {"charge_before": 1, "captures": "electron", "zero_phonon_line_eV": 6.24, "relaxation_energy_eV": 1.4, "mean_phonon_energy_meV": 79, "huang_rhys_factor": 17.7, "classical_barrier_to_nonradiative_capture_eV": 4.21, "emission_peak_if_radiative_eV": 4.85, "emission_width_at_300_K_eV": 0.82}}, "bader_charges": {"method": "Bader's partition of r²SCAN's density in our DFT code, on VASP's structures and spins, in units of e. They are usually much smaller than formal charges.", "by_the_cell's_charge": {"0": {"guest": 2.43, "atom_that_it_replaces": 2.6, "nearest_neighbours": [{"element": "O", "count": 3, "mean_charge": -1.7, "in_the_perfect_crystal": -1.73}]}, "−1": {"guest": 1.68, "atom_that_it_replaces": 2.6, "nearest_neighbours": [{"element": "O", "count": 3, "mean_charge": -1.71, "in_the_perfect_crystal": -1.73}]}, "−2": {"guest": 0.89, "atom_that_it_replaces": 2.6, "nearest_neighbours": [{"element": "O", "count": 3, "mean_charge": -1.7, "in_the_perfect_crystal": -1.73}]}}}, "second_code": {"method": "Our DFT code repeated the stable states in r²SCAN as single points on VASP's structures and spins, with its own PAW files and its own energies of the elements. It then searched each for a lower electronic state, with the spin free and the atoms held. The structures, the band edges, any change in a larger supercell and any hydrogen-like estimate are taken from the first calculation, so those aren't checked. For a localised carrier only the closed shell at its structure was repeated, since its energy is taken from that.", "levels_above_valence_band": {"(+1/0)": {"VASP_eV": 1.87, "dft_eV": 1.84, "difference_as_percent_of_the_gap": -0.3}, "(0/−1)": {"VASP_eV": 7.03, "dft_eV": 7.06, "difference_as_percent_of_the_gap": 0.4}, "(−1/−2)": {"VASP_eV": 7.16, "dft_eV": 7.12, "difference_as_percent_of_the_gap": -0.4}}, "formation_energy_from_the_elements_in_mid_gap": {"VASP_eV": 3.78, "dft_eV": 3.66, "difference_as_percent": -3.3}, "search_by_charge": {"0": "It found no state more than 0.05 eV lower.", "−1": "It found no state more than 0.05 eV lower.", "−2": "It found no state more than 0.05 eV lower."}}, "g0w0": {"method": "Our DFT code ran G₀W₀ from r²SCAN, without spin–orbit coupling, on the host's own cell, with a k-mesh of 3×3×3, and on the defect's closed shells, with the supercell's 80 sites and one k-point. A closed shell's quasiparticle gives the level with the atoms held, and our own code corrects that for the cell's size, taking its charge as a point. VASP's energy of the relaxation that follows is added where an electron leaves, and subtracted where one arrives. A level that takes several electrons at once is the mean of its steps. These levels weren't converged in the cell's size or checked against measurements, and a d or f level can depend strongly on the functional from which G₀W₀ starts.", "host's_gap_eV": 9.68, "levels": {"(0/−1)": {"r²SCAN's_level_as_percent_of_HSE06's_gap": 87, "G₀W₀'s_level_above_its_valence_band_eV": 7.99, "as_percent_of_its_gap": 83, "steps": [{"from_charge": 0, "to_charge": -1, "G₀W₀'s_level_with_the_atoms_held_eV": 9.87, "r²SCAN's_relaxation_energy_eV": 1.81, "change_in_a_larger_supercell_eV": -0.07}]}, "(−1/−2)": {"r²SCAN's_level_as_percent_of_HSE06's_gap": 88, "G₀W₀'s_level_above_its_valence_band_eV": 7.82, "as_percent_of_its_gap": 81, "steps": [{"from_charge": -2, "to_charge": -1, "G₀W₀'s_level_with_the_atoms_held_eV": 5.66, "r²SCAN's_relaxation_energy_eV": 2.16, "change_in_a_larger_supercell_eV": -0.01}]}}}}, "HSE06": {"method": {"name": "HSE06 supercell at one k-point, with the atoms relaxed from where r²SCAN left them after a search in PBEsol, and corrected for its size, with r²SCAN's changes of energy in a larger supercell of 190 atoms", "program": "Our DFT code, after the semilocal runs in VASP 6.6.1, with our own scripts for the search, the relaxations and the size correction", "known_error": "As it's run here, against 18 measured levels of s and p elements on a site (13 in Si or Ge), this method was 0.08 eV off on average, or 9% of the gap (36% at worst), and mostly too high, where guessing mid-gap is 32% off. That passed our mark. The tests of the method as it's run here weren't blind: the calculation, and our rules for which values count, were refined after results on those cases had been seen, though nothing was fitted to them. It usually binds a localised hole less deeply than the study in r²SCAN does."}, "values": {"host_band_gap_eV": 8.12, "stable_charges": [3, 2, 1, 0, -2], "further_charges_may_be_stable": true, "transition_levels": [{"charges": "+3/+2", "above_valence_band_eV": 0.23, "below_conduction_band_eV": 7.89}, {"charges": "+2/+1", "above_valence_band_eV": 0.34, "below_conduction_band_eV": 7.78}, {"charges": "+1/0", "below_conduction_band_eV": 7.19}, {"charges": "0/-2", "above_valence_band_eV": 6.98, "below_conduction_band_eV": 1.14}]}}, "DD-RSH-CAM": {"method": {"name": "DD-RSH-CAM supercell at one k-point, with the atoms relaxed from where r²SCAN left them after a search in PBEsol, and corrected for its size, with r²SCAN's changes of energy in a larger supercell of 190 atoms", "program": "Our DFT code, after the semilocal runs in VASP 6.6.1, with our own scripts for the search, the relaxations and the size correction", "known_error": "As it's run here, against 16 measured levels of s and p elements on a site (13 in Si or Ge), this method was 0.10 eV off on average, or 10% of the gap (42% at worst), and mostly too high, where guessing mid-gap is 31% off. That passed our mark. It gave no value for 2 more. The tests of the method as it's run here weren't blind: the calculation, and our rules for which values count, were refined after results on those cases had been seen, though nothing was fitted to them. Localised holes have come out over 1 eV too deep, which for Li in MgO is over 150% of the measured depth."}, "values": {"host_band_gap_eV": 9.99, "stable_charges": [3, 1, 0, -2], "further_charges_may_be_stable": true, "transition_levels": [{"charges": "+3/+1", "above_valence_band_eV": 1.58, "below_conduction_band_eV": 8.41}, {"charges": "+1/0", "above_valence_band_eV": 2.39, "below_conduction_band_eV": 7.6}, {"charges": "0/-2", "above_valence_band_eV": 8.4, "below_conduction_band_eV": 1.59}], "capture_of_a_carrier": {"charge_before": 1, "captures": "electron", "zero_phonon_line_eV": 7.6, "relaxation_energy_eV": 1.71, "mean_phonon_energy_meV": 77, "huang_rhys_factor": 22.2, "classical_barrier_to_nonradiative_capture_eV": 5.08, "emission_peak_if_radiative_eV": 5.89, "emission_width_at_300_K_eV": 0.9}}}}, "formation_energy_from_the_elements_in_mid_gap": {"about": "The guest comes from its element at 0 K, and any atom that it replaces returns to its own, so no compound limits their chemical potentials. The Fermi level is in the middle of HSE06's gap, and each method has its own lowest charge there. The elements have r²SCAN's structures and magnetic orders in each method, but for weak moments and moves worth under 0.05 eV, and any change that r²SCAN found in a larger supercell is added in each. Unless it's noted otherwise, the r²SCAN and rev-vdW-DF2 values are VASP's, shifted by our DFT code's difference from it on single points in r²SCAN. The HSE06 value comes from the same code and supercells as its levels, with no dispersion forces. The rev-vdW-DF2 value comes from single points in VASP on r²SCAN's structures and spins, at each charge within 0.5 eV of the lowest in r²SCAN. HSE06's and rev-vdW-DF2's formation energies haven't been checked against measurements.", "r²SCAN": {"program": "VASP, shifted towards our DFT code", "charge": 0, "energy_eV": 3.66}, "HSE06": {"program": "our DFT code", "charge": 0, "energy_eV": 3.53, "by_charge_with_fermi_level_at_valence_band_top_eV": {"+3": 2.04, "+2": 2.27, "+1": 2.6, "0": 3.53, "−2": 17.5}}, "rev-vdW-DF2": {"program": "VASP, shifted towards our DFT code", "charge": 0, "energy_eV": 3.37}, "agreement": {"on_the_sign": "they agree", "spread_eV": 0.29, "spread_as_percent_of_the_mean_size": 8}}, "explaining_quantities": {"about": "These are for the first supercell, and the charges that came out stable, except those whose energy is only an estimate. Each functional relaxes from the last one's structure, and stops once it's predicted to gain under 8 meV more (16 in r²SCAN, after its first step), so distances may be a few hundredths of an Å off its own minimum, or still the last one's. One k-point can split bonds that should be equal, by as much as 6% for a soft centre in a narrow gap, and so a splitting of that size doesn't show a real distortion. A guest's move off its site may be false too. Orbitals are Kohn–Sham ones at the supercell's one k-point, which misses the band edges, and count from that functional's own valence-band top with no correction for the cell's charge, so they aren't transition levels. The nearest atoms needn't all be bonded.", "host_band_edges_on_r²SCAN's_structure_with_the_mean_potentials_aligned": {"r²SCAN": {"valence_band_top_eV": 0.0, "conduction_band_bottom_eV": 7.15}, "HSE06": {"valence_band_top_eV": -0.88, "conduction_band_bottom_eV": 7.23}}, "host_static_permittivity_in_r²SCAN_principal_values": [9.4, 9.4, 11.4], "r²SCAN": {"moments_and_shares": "within VASP's atomic spheres", "nearest_atoms_of_the_replaced_atom_Å": {"O": [1.86, 1.86, 1.86, 1.97, 1.97, 1.97]}, "by_charge": {"+1": {"nearest_atoms_Å": {"O": [1.41, 1.41, 1.42, 2.71, 2.73, 2.75]}, "guest_off_its_site_Å": 0.81, "largest_move_of_a_host_atom_Å": 0.27, "percent_of_the_trapped_carrier_on_the_guest": 0}, "0": {"no_atom_moved_in_this_functional": true, "nearest_atoms_Å": {"O": [1.42, 1.42, 1.42, 2.71, 2.71, 2.71]}, "guest_off_its_site_Å": 0.8, "largest_move_of_a_host_atom_Å": 0.25, "the_cell's_moment_μB": 0, "highest_filled_orbital": {"eV": 0.56, "percent_on_the_guest": 0}, "lowest_empty_orbital": {"eV": 7.28, "percent_on_the_guest": 67}}, "-1": {"no_atom_moved_in_this_functional": true, "nearest_atoms_Å": {"O": [1.51, 1.51, 1.51, 2.57, 2.56, 2.57]}, "guest_off_its_site_Å": 1.19, "largest_move_of_a_host_atom_Å": 0.2, "the_cell's_moment_μB": 1, "moment_on_the_guest_μB": 0.39, "highest_filled_orbital": {"eV": 4.73, "percent_on_the_guest": 52}, "lowest_empty_orbital": {"eV": 7.72, "percent_on_the_guest": 27}}, "-2": {"nearest_atoms_Å": {"O": [1.6, 1.6, 1.6, 2.55, 2.55], "Al": [2.09]}, "guest_off_its_site_Å": 1.38, "largest_move_of_a_host_atom_Å": 0.38, "the_cell's_moment_μB": 0, "highest_filled_orbital": {"eV": 4.62, "percent_on_the_guest": 44}, "lowest_empty_orbital": {"eV": 8.1, "percent_on_the_guest": 2}}}}, "HSE06": {"moments_and_shares": "Hirshfeld's and Voronoi's, in our DFT code", "nearest_atoms_of_the_replaced_atom_Å": {"O": [1.86, 1.86, 1.86, 1.97, 1.97, 1.97]}, "by_charge": {"+3": {"nearest_atoms_Å": {"O": [1.49, 1.49, 1.49, 2.37], "Al": [2.35]}, "guest_off_its_site_Å": 0.74, "largest_move_of_a_host_atom_Å": 1.52, "the_cell's_moment_μB": 1, "moment_on_the_guest_μB": 0.0, "highest_filled_orbital": {"eV": -0.17, "percent_on_the_guest": 1}, "lowest_empty_orbital": {"eV": 2.64, "percent_on_the_guest": 0}}, "+2": {"nearest_atoms_Å": {"O": [1.46, 1.47, 1.55, 1.55, 2.26], "Al": [2.48]}, "guest_off_its_site_Å": 0.6, "largest_move_of_a_host_atom_Å": 1.17, "the_cell's_moment_μB": 0, "highest_filled_orbital": {"eV": 0.6, "percent_on_the_guest": 0}, "lowest_empty_orbital": {"eV": 6.24, "percent_on_the_guest": 2}}, "+1": {"nearest_atoms_Å": {"O": [1.41, 1.41, 1.41, 2.72, 2.74, 2.75]}, "guest_off_its_site_Å": 0.81, "largest_move_of_a_host_atom_Å": 0.27, "the_cell's_moment_μB": 1, "moment_on_the_guest_μB": 0.0, "highest_filled_orbital": {"eV": 0.43, "percent_on_the_guest": 0}, "lowest_empty_orbital": {"eV": 2.06, "percent_on_the_guest": 0}}, "0": {"nearest_atoms_Å": {"O": [1.42, 1.41, 1.42, 2.73, 2.73, 2.73]}, "guest_off_its_site_Å": 0.81, "largest_move_of_a_host_atom_Å": 0.25, "the_cell's_moment_μB": 0, "highest_filled_orbital": {"percent_on_the_guest": 0}, "lowest_empty_orbital": {"eV": 8.39, "percent_on_the_guest": 52}}, "-2": {"nearest_atoms_Å": {"O": [1.59, 1.59, 1.59, 2.55, 2.56], "Al": [2.09]}, "guest_off_its_site_Å": 1.37, "largest_move_of_a_host_atom_Å": 0.39, "the_cell's_moment_μB": 0, "highest_filled_orbital": {"eV": 4.75, "percent_on_the_guest": 43}, "lowest_empty_orbital": {"eV": 9.07, "percent_on_the_guest": 2}}}}, "DD-RSH-CAM": {"moments_and_shares": "Hirshfeld's and Voronoi's, in our DFT code", "nearest_atoms_of_the_replaced_atom_Å": {"O": [1.86, 1.86, 1.86, 1.97, 1.97, 1.97]}, "by_charge": {"+4": {"is_settled": false, "nearest_atoms_Å": {"O": [1.39, 1.45, 1.61, 2.36], "Al": [2.31]}, "guest_off_its_site_Å": 0.89, "largest_move_of_a_host_atom_Å": 1.71, "the_cell's_moment_μB": 0, "highest_filled_orbital": {"eV": -0.3, "percent_on_the_guest": 0}, "lowest_empty_orbital": {"eV": 8.09, "percent_on_the_guest": 1}}, "+3": {"nearest_atoms_Å": {"O": [1.46, 1.49, 1.49, 2.36], "Al": [2.35]}, "guest_off_its_site_Å": 0.72, "largest_move_of_a_host_atom_Å": 1.54, "the_cell's_moment_μB": 1, "moment_on_the_guest_μB": 0.0, "highest_filled_orbital": {"eV": -0.01, "percent_on_the_guest": 1}, "lowest_empty_orbital": {"eV": 5.54, "percent_on_the_guest": 0}}, "+1": {"nearest_atoms_Å": {"O": [1.4, 1.4, 1.41, 2.74, 2.75, 2.75]}, "guest_off_its_site_Å": 0.83, "largest_move_of_a_host_atom_Å": 0.28, "the_cell's_moment_μB": 1, "moment_on_the_guest_μB": 0.0, "highest_filled_orbital": {"eV": 0.38, "percent_on_the_guest": 0}, "lowest_empty_orbital": {"eV": 5.09, "percent_on_the_guest": 0}}, "0": {"nearest_atoms_Å": {"O": [1.4, 1.4, 1.41, 2.75, 2.75, 2.75]}, "guest_off_its_site_Å": 0.84, "largest_move_of_a_host_atom_Å": 0.26, "the_cell's_moment_μB": 0, "highest_filled_orbital": {"eV": 0.39, "percent_on_the_guest": 0}, "lowest_empty_orbital": {"eV": 10.74, "percent_on_the_guest": 48}}, "-2": {"nearest_atoms_Å": {"O": [1.59, 1.59, 1.59, 2.55, 2.55], "Al": [2.09]}, "guest_off_its_site_Å": 1.37, "largest_move_of_a_host_atom_Å": 0.39, "the_cell's_moment_μB": 0, "highest_filled_orbital": {"eV": 5.26, "percent_on_the_guest": 43}, "lowest_empty_orbital": {"eV": 11.04, "percent_on_the_guest": 2}}}}}, "structure": {"host": {"relaxed_in": "r²SCAN", "relaxed_by": "our DFT code", "cell": {"a": 4.759, "c": 12.996}, "sites": [["Al", "12c", 0, 0, 0.1481], ["O", "18e", 0.3064, 0, 0.25]], "starting_structure": "a measured one from the Crystallography Open Database"}, "defect_in_r²SCAN": {"supercell_vectors_Å": [[-4.759, -8.244, 0.0], [-9.519, 0.0, 0.0], [-4.759, -2.748, -8.664]], "the_16_nearest_atoms_from_the_guest_by_charge_Å": {"+1": [["O", 0.66, -1.25, -0.08], ["O", 0.73, 1.21, -0.01], ["O", -1.42, 0.08, -0.03], ["O", -0.75, -1.29, 2.26], ["O", 1.52, 0.04, 2.28], ["O", -0.9, -1.36, -2.21], ["O", -0.73, 1.49, -2.21], ["O", 1.67, -0.07, -2.22], ["O", -0.83, 1.39, 2.31], ["Al", -2.37, -1.39, -0.89], ["Al", 2.41, -1.34, -0.9], ["Al", -0.02, 2.77, -0.89], ["Al", -0.05, -2.65, 1.35], ["Al", 2.35, 1.31, 1.35], ["Al", -2.39, 1.41, 1.27], ["O", -1.44, -2.73, -0.03]], "0": [["O", 0.76, 1.19, -0.08], ["O", 0.65, -1.26, -0.08], ["O", -1.42, 0.06, -0.08], ["O", 1.54, 0.0, 2.23], ["O", -0.77, 1.33, 2.23], ["O", -0.77, -1.33, 2.23], ["O", -0.74, 1.48, -2.23], ["O", 1.65, -0.1, -2.23], ["O", -0.91, -1.38, -2.23], ["Al", -0.03, 2.75, -0.91], ["Al", -2.37, -1.4, -0.91], ["Al", 2.4, -1.36, -0.91], ["Al", 2.34, 1.29, 1.34], ["Al", -2.29, 1.38, 1.34], ["Al", -0.05, -2.68, 1.34], ["Al", 0.0, 0.0, -3.1]], "-1": [["O", 0.66, -1.33, 0.27], ["O", 0.82, 1.24, 0.28], ["O", -1.48, 0.09, 0.28], ["O", -0.96, -1.46, -1.88], ["O", 1.74, -0.1, -1.88], ["O", -0.78, 1.56, -1.88], ["Al", 0.0, 0.0, -2.57], ["Al", -0.02, 2.76, -0.52], ["Al", -2.38, -1.39, -0.52], ["Al", 2.4, -1.36, -0.53], ["Al", 2.41, 1.37, -1.0], ["Al", -0.02, -2.77, -1.0], ["Al", -2.39, 1.4, -1.0], ["O", 1.54, -0.01, 2.62], ["O", -0.76, 1.34, 2.62], ["O", -0.78, -1.33, 2.62]], "-2": [["O", 0.67, -1.37, 0.46], ["O", 0.85, 1.27, 0.46], ["O", -1.53, 0.1, 0.46], ["Al", 0.0, 0.0, -2.09], ["O", -1.02, -1.56, -1.73], ["O", 1.86, -0.1, -1.73], ["O", -0.85, 1.66, -1.73], ["Al", -2.38, -1.4, -0.35], ["Al", 2.4, -1.36, -0.35], ["Al", -0.02, 2.76, -0.35], ["Al", -0.02, -2.78, -0.81], ["Al", 2.41, 1.38, -0.81], ["Al", -2.4, 1.4, -0.81], ["O", 3.12, 0.11, 0.54], ["O", -1.47, -2.75, 0.54], ["O", -1.65, 2.65, 0.54]]}}}, "notes": {"on all the methods": ["Charges from +4 to −2 were calculated, in a supercell of 80 atoms whose images lie 9.5 Å apart. There, at one mean-value k-point, away from Γ, VASP relaxed 135 defect structures with PBEsol, and then, with r²SCAN, the best at each charge that the defect held. A relaxation stops, often at its first step in the second functional, once it is predicted to gain under 4 meV more in the first or 8 meV in the second (16 after its first step), and that gain is counted. One that runs out of steps may have up to 50 meV left. The size correction (after Kumagai and Oba) uses a static permittivity of 9.4 to 11.4 by axis. Of the structures in PBEsol, 48 began from random distortions, at charges of +3, 0, −1 and −2, and seven of these came to no usable end. Where PBEsol left other forms near the best there, the lowest few were relaxed in r²SCAN too. Next, twelve in PBEsol began from the best structure of a nearby charge. Last, at +4 and +3, 32 in PBEsol began with two of the host's O atoms joined. That stage found no clearly lower state that is counted.", "An electron that might trap itself beside it wasn't sought.", "Only the nearest neighbours are listed, so longer bonds may be left out.", "Every value leaves out spin–orbit coupling, which in r²SCAN hardly changes the host's gap.", "The host was relaxed with its symmetry kept. On a coarser k-mesh that both codes took, VASP's gap with the supercell's PAW files differs from our DFT code's in HSE06 by −0.025 eV (−0.3%), and in DD-RSH-CAM by −0.117 eV (−1.2%). The conduction-band bottom is set by our DFT code's gap, so depths below it from VASP's cells would change by as much against VASP's own.", "DD-RSH-CAM's share of exact exchange comes from the electronic permittivity in r²SCAN, and wasn't made self-consistent. Fitted to the screening in the random-phase approximation on r²SCAN's bands, its inverse range is 1.56 Å⁻¹.", "The search can still miss a lower structure. In 91 settled defects of a random sample, twelve further random starting structures at each charge that they held lowered the least energy at some Fermi level by over 0.1 eV in 11, in r²SCAN's first supercell. The median of those falls was 0.4 eV (17% of the gap), and the largest 1.9 eV. Counting unstable charges too, 27 of 424 states fell by over 0.1 eV. This record's values include no such further random structures.", "To scale any error here, 0.1 eV is 1.2% of this crystal's gap in HSE06. The tests and other runs of ours that the methods' notes cite mostly used earlier builds of the programs."], "on r²SCAN": ["Aligned by the mean electrostatic potential, HSE06's valence-band top lies 0.88 eV below r²SCAN's, and its conduction-band bottom 0.07 eV above r²SCAN's, whose gap is 7.15 eV with the supercell's settings. Unless it is said below, a deep level stays put while those edges move, so its depth changes by that edge's shift.", "With r²SCAN, VASP also relaxed the states that are stable or nearly so in a larger supercell, of 190 atoms whose images lie 12.7 Å apart, and corrected them likewise. That changed their energies by +0.03 eV at +1 with the hole trapped, +0.01 eV at 0, −0.06 eV at −1 and −0.07 eV at −2. The results include those changes, while the structures and the relaxation that follows a capture are the first cell's. Any other charge takes the change of the nearest one that was repeated without a trapped carrier. Counting from the valence-band top, the first cell alone gave (+1/0) at 1.88 eV; (0/−1) at 7.09 eV; (−1/−2) at 7.16 eV.", "At the level (+1/0) the hole is localised on a single O (one with 3 Al neighbours). Its energy is taken from the orbital that it empties, in the distorted cell with that orbital filled, since r²SCAN would spread it out, and moves with the valence-band top from r²SCAN to HSE06.", "At a charge of 0, it has 3 O at 1.42 Å, where Al had 6 O at 1.86 to 1.97 Å (of which 3 O are now 2.71 Å away), and lies 0.8 Å off the site. At a charge of −1, with one unpaired electron and 64% of the atoms' spin on one B, it has 3 O at 1.51 Å, where Al had 6 O at 1.86 to 1.97 Å (of which 3 O are now 3.04 Å away), and lies 1.2 Å off the site. At a charge of −2, it has 3 O at 1.60 Å, where Al had 6 O at 1.86 to 1.97 Å (of which 3 O are now 3.20 Å away), and lies 1.4 Å off the site. At a charge of +1 the defect has the localised hole. 78% of its orbital is on one O, with 11% on another O nearby. The first O's 3 bonds to Al, of 1.76 to 1.86 Å, lengthen by between 0.08 and 0.14 Å.", "At a charge of +2 it or the atoms near it can rearrange, but the best such structure that was found misses being stable by 0.76 eV where it comes nearest: it has 4 O at 1.46 to 1.57 Å, where Al had 6 O at 1.86 to 1.97 Å (of which 2 O are now 2.26 to 2.70 Å away), and lies 0.6 Å off the site, and one O atom has moved 1.1 Å towards the defect's site, and two O have formed a bond of 1.49 Å.", "At a charge of +1 the defect can capture an electron from the conduction-band bottom, which frees 6.24 eV. The atoms then move, by 1.4 amu^½ Å in mass-weighted distance, and give 1.40 eV to phonons, so the emission peaks at 4.85 eV. Of that relaxation, 0.47 eV is the correction for the cell's size, mostly for the ions' polarisation beyond it. The motion and its forces are only those within the cell. By the forces that set off that motion, the phonons' mean energy is 79 meV, and so the Huang–Rhys factor is 18. That makes the band 0.78 eV wide at half its height in the cold, and 0.82 eV at 300 K. The two states' parabolas cross 4.2 eV up, which is the classical barrier to capture without light. Any error in HSE06's gap passes into these energies. Stiff modes rule the phonons' mean energy, so the Huang–Rhys factor is a lower bound. In our tests of an earlier version of this method in GaN, emission peaks were 0.15 to 0.9 eV too low, or 4 to 26% of its gap.", "By this method a hole also traps itself in the perfect crystal, by 0.80 eV, so no more than the rest of its depth binds it to the defect.", "O₂ is taken as no richer than at 1000 K and 1 bar, and all else is at 0 K.", "The charge −1 is stable by only 0.06 eV, which is within this method's error, so it may not be stable at all. HSE06 often makes so wide a gap too narrow, by a few tenths of an eV or, in the widest, by over 2 eV, so levels may lie further from one edge or both than is given, and one just inside the true gap may be missed. The edges' error also passes into the formation energies of charged states, and of those with a shallow or localised carrier.", "The chemical potentials rest on energies at 0 K in r²SCAN, by our DFT code, of the elements, the host and any competing phases, each relaxed within its symmetry and searched for lower magnetic states in small cells. Those phases were picked from lists of known and predicted crystals by earlier calculations and learned potentials' estimates, so one may have been missed. Unmeasured cells that seem to be only the host with a little of the guest weren't counted.", "The formation energy depends only on the difference between the two chemical potentials, and other pairs may give the same."], "on HSE06": ["Our DFT code then relaxed the perfect cell and eight of the defect's structures in HSE06, on the same lattice. The perfect cell's atoms hardly moved. The valence-band top and the gap of 8.12 eV are HSE06's by our DFT code for the crystal's own cell, whose atoms were relaxed likewise, but on a k-mesh and with its symmetry kept. That widened the gap by 0.01 eV.", "At each structure's end our DFT code searched for a lower electronic state, with the net spin free. The atoms were held in that search, so it can miss a state that is lower only once they have moved. For the states that count it found none more than 0.03 eV lower.", "With r²SCAN, VASP also relaxed the states that are stable or nearly so in a larger supercell, of 190 atoms whose images lie 12.7 Å apart, and corrected them likewise. That changed their energies by +0.03 eV at +1, +0.01 eV at 0, −0.06 eV at −1 and −0.07 eV at −2. HSE06 wasn't run in that cell, and its energies at those charges are given the same changes. Any other charge takes the change of the nearest one that was repeated without a trapped carrier. Where its own hole is spread and not trapped, that state takes the change of the one without it.", "As the Fermi level rises through the gap, the defect's charge goes from +3 to +2, then +1, then 0, then −2. (+3/+2) lies 0.23 eV above the valence-band top and 7.89 eV below the conduction-band bottom. (+2/+1) lies 0.34 eV above the valence-band top and 7.78 eV below the conduction-band bottom. (+1/0) lies 0.93 eV above the valence-band top and 7.19 eV below the conduction-band bottom. (0/−2) lies 6.98 eV above the valence-band top and 1.14 eV below the conduction-band bottom. It takes more than one electron at once, but there the charge −1 lies 0.08 eV higher, so near that a negative U isn't shown.", "Counting from the valence-band top, the study from r²SCAN's energies, in HSE06's gap of 8.11 eV on r²SCAN's structure, has (+1/0) at 1.87 eV; (0/−1) at 7.03 eV; (−1/−2) at 7.16 eV. That study's energy at a charge of +1 isn't plain r²SCAN's, whose self-interaction tends to spread a carrier. The trapped hole's energy is taken from its orbital, as calculated in the same structure without that carrier.", "At a charge of 0, it has 3 O at 1.42 Å, where Al had 6 O at 1.86 to 1.97 Å (of which 3 O are now 2.73 Å away), and lies 0.8 Å off the site. At a charge of +1, with one unpaired electron and 71% of the atoms' spin on one O, it has 3 O at 1.41 Å, where Al had 6 O at 1.86 to 1.97 Å (of which 3 O are now 2.72 to 2.83 Å away), and lies 0.8 Å off the site. At a charge of +2, it has 4 O at 1.46 to 1.55 Å, where Al had 6 O at 1.86 to 1.97 Å (of which 2 O are now 2.26 to 2.72 Å away), and lies 0.6 Å off the site, and one O atom has moved 1.2 Å towards the defect's site, and two O have formed a bond of 1.45 Å. At a charge of −2, it has 3 O at 1.59 Å, where Al had 6 O at 1.86 to 1.97 Å (of which 3 O are now 3.20 Å away), and lies 1.4 Å off the site.", "The defect's own relaxation in HSE06 gained 0.78 eV at +4, 0.03 eV at +3, 0.04 eV at +2, 0.01 eV at +1, 0.01 eV at 0, 0.01 eV at −1 and 0.01 eV at −2. With self-interaction taken out, the study in r²SCAN traps a hole 1.87 eV from the valence-band top, at a charge of +1. Methods can differ by half an eV or more on such a carrier, even on one structure.", "The following capture's numbers are only for information, and aren't settled, since one of its two states isn't counted as stable. At a charge of −2 the defect can capture a hole from the valence-band top, which frees 6.91 eV. The atoms then move, by 2.0 amu^½ Å in mass-weighted distance, and give 2.18 eV to phonons, so the emission peaks at 4.72 eV. Of that relaxation, 0.37 eV is the correction for the cell's size, mostly for the ions' polarisation beyond it. The motion and its forces are only those within the cell. By the forces that set off that motion, the phonons' mean energy is 94 meV, and so the Huang–Rhys factor is 23. That makes the band 1.06 eV wide at half its height in the cold, and 1.09 eV at 300 K. The two states' parabolas cross 2.6 eV up, which is the classical barrier to capture without light. Any error in HSE06's gap passes into these energies. This capture is at the level (−1/−2), 6.91 eV above the valence-band top and 1.21 eV below the conduction-band bottom. That isn't among the levels above, since the state at a charge of −1 misses being stable by 0.08 eV where it comes nearest. In that state, with one unpaired electron and 44% of the atoms' spin on one B, it has 3 O at 1.51 Å, where Al had 6 O at 1.86 to 1.97 Å (of which 3 O are now 3.05 Å away), and lies 1.2 Å off the site.", "That near the valence-band top, and at so high a charge, (+3/+2) may not lie in the gap at all, given the error of the correction for the cell's size.", "The charge +2 is stable by only 0.06 eV, which is within this method's error, so it may not be stable at all. In the study in r²SCAN, the last hole at a charge of +3 and +2 is bound hardly more deeply, if at all, than one that traps itself in the perfect crystal, which gains 0.80 eV with its self-interaction avoided. So it may belong or pass to the host, and those charges may not be stable. HSE06 often makes so wide a gap too narrow, by a few tenths of an eV or, in the widest, by over 2 eV, so levels may lie further from one edge or both than is given, and one just inside the true gap may be missed.", "The search can miss holes that are trapped on separate anions, and the hybrid was given a further start for them only where its notes say so, on one choice of atoms. So a state with several holes may lie lower than any here, by some tenths of an eV or more, which would move or add levels on the valence band's side.", "At a charge of +3 or +2, some of the holes are in a bond between the host's own O atoms. In HSE06 the lowest such bond that we found in the perfect crystal, calculated likewise, has its own level (+2/0) 0.06 eV below the valence-band top. To move two of the defect's holes into one far away would cost 0.62 eV at +3 (by that bond's energy in the first supercell) and 1.32 eV at +2 (by that bond's energy in the first supercell).", "This B has no valence electron left to give once the defect's charge is 0, so at +2 the further holes are on the host's atoms."], "on DD-RSH-CAM": ["Our DFT code then relaxed the perfect cell and eight of the defect's structures in DD-RSH-CAM, on the same lattice. The perfect cell's atoms hardly moved. The valence-band top and the gap of 9.99 eV are DD-RSH-CAM's by our DFT code for the crystal's own cell, whose atoms were relaxed likewise, but on a k-mesh and with its symmetry kept. That widened the gap by 0.01 eV. DD-RSH-CAM's share of exact exchange falls from 100% at short range to 32% at long range, which is the inverse of the crystal's electronic permittivity, and is half way between at 0.3 Å.", "At a charge of +4, some of the holes are in a bond between the host's own O atoms. In DD-RSH-CAM the lowest such bond that we found in the perfect crystal, calculated likewise, has its own level (+2/0) 1.26 eV above the valence-band top. The defect's state in DD-RSH-CAM lies about as low as it would with such holes in such bonds far away (by that bond's energy in the first supercell), so they are taken as the host's, and that method counts no charge from +4 up. Whether a charge more positive than +3 is stable isn't known.", "At each structure's end our DFT code searched for a lower electronic state, with the net spin free. The atoms were held in that search, so it can miss a state that is lower only once they have moved. For the states that count it found none more than 0.03 eV lower.", "With r²SCAN, VASP also relaxed the states that are stable or nearly so in a larger supercell, of 190 atoms whose images lie 12.7 Å apart, and corrected them likewise. That changed their energies by +0.03 eV at +1, +0.01 eV at 0, −0.06 eV at −1 and −0.07 eV at −2. DD-RSH-CAM wasn't run in that cell, and its energies at those charges are given the same changes. Any other charge takes the change of the nearest one that was repeated without a trapped carrier. Where its own hole is spread and not trapped, that state takes the change of the one without it.", "As the Fermi level rises through the gap, the defect's charge seems to go from +4 to +3, then +1, then 0, then −2. (+4/+3) isn't settled, and came out 0.89 eV above the valence-band top and 9.10 eV below the conduction-band bottom. (+3/+1) lies 1.58 eV above the valence-band top and 8.41 eV below the conduction-band bottom. It takes more than one electron at once (negative U), and there the charge +2 lies 0.10 eV higher. (+1/0) lies 2.39 eV above the valence-band top and 7.60 eV below the conduction-band bottom. (0/−2) lies 8.40 eV above the valence-band top and 1.59 eV below the conduction-band bottom. It takes more than one electron at once (negative U), and there the charge −1 lies 0.10 eV higher.", "Counting from the valence-band top, the study from r²SCAN's energies, in HSE06's gap of 8.1 eV, has (+1/0) at 1.87 eV; (0/−1) at 7.03 eV; (−1/−2) at 7.16 eV. That puts (+1/0) 6.24 eV, (0/−1) 1.08 eV and (−1/−2) 0.95 eV below HSE06's conduction-band bottom. That study's energy at a charge of +1 isn't plain r²SCAN's, whose self-interaction tends to spread a carrier. The trapped hole's energy is taken from its orbital, as calculated in the same structure without that carrier.", "At a charge of 0, it has 3 O at 1.40 Å, where Al had 6 O at 1.86 to 1.97 Å (of which 3 O are now 2.77 Å away), and lies 0.8 Å off the site. At a charge of +1, with one unpaired electron and 83% of the atoms' spin on one O, it has 3 O at 1.40 Å, where Al had 6 O at 1.86 to 1.97 Å (of which 3 O are now 2.75 to 2.82 Å away), and lies 0.8 Å off the site. At a charge of −2, it has 3 O at 1.59 Å, where Al had 6 O at 1.86 to 1.97 Å (of which 3 O are now 3.22 Å away), and lies 1.4 Å off the site. At a charge of +4, it has 4 O at 1.39 to 1.61 Å, where Al had 6 O at 1.86 to 1.97 Å (of which 2 O are now 2.36 to 2.46 Å away), and lies 0.9 Å off the site, and one O atom has moved 1.7 Å towards the defect's site, and two O have formed a bond of 1.40 Å.", "At a charge of +2 it can rearrange, but the best such structure that was found misses being stable by 0.10 eV where it comes nearest: it has 4 O at 1.45 to 1.54 Å, where Al had 6 O at 1.86 to 1.97 Å (of which 2 O are now 2.25 to 2.73 Å away), and lies 0.6 Å off the site, and one O atom has moved 1.2 Å towards the defect's site, and two O have formed a bond of 1.42 Å.", "The defect's own relaxation in DD-RSH-CAM gained 1.53 eV at +4, 0.14 eV at +3, 0.13 eV at +2, 0.06 eV at +1, 0.05 eV at 0, 0.03 eV at −1 and 0.02 eV at −2. With self-interaction taken out, the study in r²SCAN traps a hole 1.87 eV from the valence-band top, at a charge of +1. Methods can differ by half an eV or more on such a carrier, even on one structure.", "At a charge of +1 the defect can capture an electron from the conduction-band bottom, which frees 7.60 eV. The atoms then move, by 1.7 amu^½ Å in mass-weighted distance, and give 1.71 eV to phonons, so the emission peaks at 5.89 eV. Of that relaxation, 0.47 eV is the correction for the cell's size, mostly for the ions' polarisation beyond it. The motion and its forces are only those within the cell. By the forces that set off that motion, the phonons' mean energy is 77 meV, and so the Huang–Rhys factor is 22. That makes the band 0.85 eV wide at half its height in the cold, and 0.90 eV at 300 K. The two states' parabolas cross 5.1 eV up, which is the classical barrier to capture without light. Any error in DD-RSH-CAM's gap passes into these energies. Stiff modes rule the phonons' mean energy, so the Huang–Rhys factor is a lower bound. This hybrid's light, as it's calculated here, wasn't checked against measurement.", "In the study in r²SCAN, the last hole at a charge of +3 is bound hardly more deeply, if at all, than one that traps itself in the perfect crystal, which gains 0.80 eV with its self-interaction avoided. So it may belong or pass to the host, and that charge may not be stable. In our tests on oxides of Zn, Cd or main-group metals, DD-RSH-CAM's gap was usually wider than the measured one, in nine of them by 0.7 eV on average. So this gap may be too wide, and levels may lie nearer one edge or both than is given.", "The search can miss holes that are trapped on separate anions, and the hybrid was given a further start for them only where its notes say so, on one choice of atoms. So a state with several holes may lie lower than any here, by some tenths of an eV or more, which would move or add levels on the valence band's side.", "At a charge of +3, some of the holes are in a bond between the host's own O atoms. In DD-RSH-CAM the lowest such bond that we found in the perfect crystal, calculated likewise, has its own level (+2/0) 1.26 eV above the valence-band top. To move two of the defect's holes into one far away would cost 0.57 eV at +3 (by that bond's energy in the first supercell).", "This B has no valence electron left to give once the defect's charge is 0, so at +4 the further holes are on the host's atoms."]}, "run_times": ["HSE06 single point, with a search for lower states, in our DFT code (80 atoms): 145 s on 8 vCPUs (AMD EPYC).", "HSE06 relaxation, with a search for lower states, in our DFT code, 9 runs (80 atoms): 16 to 23 s each on one H200.", "HSE06 band edges of the host in our DFT code (10 atoms): 10 s on 16 vCPUs (AMD EPYC).", "HSE06 relaxation of the host's own cell in our DFT code (10 atoms): 27 s on 8 vCPUs (Intel Xeon).", "HSE06 band edges of the host in our DFT code (10 atoms): 23 s on 8 vCPUs (AMD EPYC).", "DD-RSH-CAM single point, with a search for lower states, in our DFT code (80 atoms): 190 s on 8 vCPUs (AMD EPYC).", "DD-RSH-CAM relaxation, with a search for lower states, in our DFT code, 9 runs (80 atoms): 11 to 33 s each on one H200.", "DD-RSH-CAM band edges of the host in our DFT code (10 atoms): 16 s on 16 vCPUs (AMD EPYC).", "DD-RSH-CAM relaxation of the host's own cell in our DFT code (10 atoms): 128 s on 8 vCPUs (Intel Xeon).", "DD-RSH-CAM band edges of the host in our DFT code (10 atoms): 110 s on 8 vCPUs (Intel Xeon).", "HSE06 single point, with a search for lower states, in our DFT code (80 atoms): 14 s on one H200.", "DD-RSH-CAM single point, with a search for lower states, in our DFT code (80 atoms): 10 s on one H200.", "HSE06 single point of a reference in our DFT code, 2 runs (1 to 12 atoms): 11 to 20 s each on 8 vCPUs (AMD EPYC).", "r²SCAN single point, with a search for lower states, in our DFT code, 5 runs (80 atoms): 37 to 51 s each on 8 vCPUs (AMD EPYC, Intel Xeon).", "r²SCAN single point of a reference in our DFT code, 2 runs (1 to 12 atoms): 3 to 4 s each on 8 vCPUs (AMD EPYC).", "G₀W₀ of the host in our DFT code (10 atoms): 29 s on 16 vCPUs (Intel Xeon).", "G₀W₀ of a doped supercell in our DFT code, 2 runs (80 atoms): 43 to 108 s each on 16 vCPUs (AMD EPYC)."]}